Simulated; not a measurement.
{"formula": "CaFe3O(PO4)3", "space_group": "P2_1/m", "property": "vacancy", "of": {"defect": "Fe vacancy", "site": ["Fe", "2a", 0, 0, 0], "charge": 0}, "method": {"name": "r²SCAN+U (U = 2.5 eV on Fe) supercell, relaxed in a fixed cell", "program": "dft", "known_error": ""}, "notes": ["It is in a ferrimagnetic supercell of 80 atoms that repeats every 9.9 Å.", "With a U, the energy of elemental Fe has a shift that is fitted to measured formation enthalpies.", "In the compound the chemical potential of Fe is at most its element's, and wherever it is lower, the vacancy costs less by as much.", "Only the neutral defect was calculated, though in a crystal with a gap a charged one may cost less.", "An element's sites are numbered in the order in which the structure lists them.", "The remaining notes are on the crystal's structure and ground state.", "In our tests on oxides, the gap in r²SCAN with a U missed measured ones by 0.5 eV on average, and was about as often too wide as too narrow.", "r²SCAN+U can choose the wrong magnetic order, or give one to a crystal that really has none."], "caution": "The crystal's structure or ground state is in some doubt; see the notes after the results.", "structure": {"cell": {"a": 7.563, "b": 6.343, "c": 10.166, "beta": 99.98}, "sites": [["Ca", "2e", 0.3407, 0.25, 0.8043], ["Fe", "2a", 0, 0, 0], ["Fe", "2e", 0.3504, 0.25, 0.2016], ["Fe", "2e", 0.7862, 0.25, 0.436], ["P", "2e", 0.217, 0.25, 0.4895], ["P", "2e", 0.6824, 0.25, 0.1124], ["P", "2e", 0.7359, 0.25, 0.7613], ["O", "2e", 0.0257, 0.25, 0.4085], ["O", "2e", 0.1236, 0.25, 0.093], ["O", "2e", 0.3502, 0.25, 0.3938], ["O", "2e", 0.4928, 0.25, 0.0306], ["O", "2e", 0.6387, 0.25, 0.2562], ["O", "2e", 0.7874, 0.25, 0.6238], ["O", "2e", 0.9132, 0.25, 0.8669], ["O", "4f", 0.211, 0.549, 0.9055], ["O", "4f", 0.2479, 0.0606, 0.5865], ["O", "4f", 0.3797, 0.5616, 0.213]], "relaxed_in": "r²SCAN+U (U = 2.5 eV on Fe)", "starting_structure": "a measured one from the Crystallography Open Database"}, "values": {"formation_energy_with_its_atom_put_in_its_element_eV": 8.21, "element_as": "Fe's fitted energy", "change_of_net_moment_muB": -3.8}, "ground_state": {"method": "r²SCAN+U", "program": "dft", "energy_above_hull_meV_per_atom": 0, "magnetic_order": "ferrimagnetic", "kind_of_order_is_decided_in_this_method": false}, "notes_on_the_results": {"notes": ["Of the sites that DFT relaxed, the cheapest is Fe1.", "Relaxing moves the nearest atoms: 6 O by 0.06 to 0.41 Å outwards. The distances that shorten by 0.4 Å or more, to under 3.6 Å, are 2 Ca–O from 3.40 to 2.96 Å.", "The crystal's gap in r²SCAN+U is 2.34 eV, and the vacancy leaves 2.0 empty states in it, about 0.8 eV above the valence band, and 1.0 holes in the valence band or near it. Electrons or holes crowd the band of so small a cell, and an estimate of that, 0.08 eV, has been taken off the energy.", "If Fe's charge in the crystal is +3, as was assumed, its vacancy leaves three holes. A U can hold them on single atoms, so relaxations were started with them on chosen atoms, and with none chosen. In the lowest, no single atom with a U takes up much of them. Of the three starts, one ended in that state. The start on 2 Fe at 3.2 Å and 1 Fe at 3.4 Å ended with them partly on 1 Fe at 3.2 Å, 0.03 eV higher, and with a net moment of 15.0 μB in the cell against the lowest's 16.1. The start on 2 Fe at 3.2 Å and 1 Fe at 5.2 Å ended with them partly on 2 Fe at 3.2 Å, 0.06 eV higher, and with a net moment of 13.4 μB in the cell against the lowest's 16.1. No start put a lone hole on a single anion. Other placements may be lower.", "A learned potential (PET-OMat) gave DFT its first guess. It also pushed the atoms around this vacancy to look for other minima, and the lowest that it reached in that way led DFT to a higher form. Four further starting structures for DFT, on one of the sites, had a new bond between two of the vacancy's anions, or one anion moved into the empty site. Those gave no clearly lower form. Also relaxed: Fe1 from a pushed guess, 0.16 eV higher (its largest move is O's 1.15 Å and its shortest new contact is O–O at 1.48 Å); Fe1 from a starting structure with an anion in the empty site, 0.16 eV higher (its largest move is O's 0.55 Å and its shortest new contact is O–O at 2.47 Å). Further sites were relaxed only with that potential, which puts Fe2 and Fe3 higher, though it can misrank them.", "The remaining notes are on the crystal's structure and ground state.", "The magnetic order is undecided, since the lowest states are too close to rank with confidence."]}, "run_times": {"this_property": ["The learned potential PET-OMat, relaxations of a supercell with a vacancy (79 atoms, 3 defect positions): 1.8 min on 16 vCPUs (Intel Xeon).", "r²SCAN+U relaxation in a fixed cell, 19 runs (9 k-points, spin-polarised): from 43 s (80 atoms, 6 steps) to 6.0 min (79 atoms, 23 steps) on 16 vCPUs (AMD EPYC), summing to 57 min.", "r²SCAN+U single point, 5 runs (spin-polarised): from 12 s (40 atoms, 18 k-points) to 91 s (79 atoms, 18 k-points) on 16 vCPUs (AMD EPYC), summing to 3.9 min.", "Together these used 17 vCPU-hours.", "Its runs, timed or not, include those on the perfect crystal, but not any shared ones behind its element's energy."]}}